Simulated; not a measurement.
{"formula": "SrPbBr4", "space_group": "C2/m", "property": "effective masses", "method": {"name": "r²SCAN+rVV10 without spin–orbit coupling or phonons, as the bare bands' conductivity masses, averaged over each edge's carriers at 300 K", "program": "The DFT code and BoltzTraP2 26.3.1", "known_error": "Without spin–orbit coupling, masses in compounds of Tl, Pb, Bi, Po or At can be far off, and in our tests on two lead chalcogenides were about four times the measured ones or more."}, "notes": ["The layers lie in the bc plane.", "A carrier's mass is the harmonic mean over directions.", "The distance to the next band is the least at one k-point, among the states within 0.1 eV of the edge.", "Spin–orbit coupling on its heavy atoms can change the masses markedly.", "Coordinates of k are in the reciprocal axes of the conventional cell.", "The remaining notes are on the crystal's structure and ground state.", "Without spin–orbit coupling, the gap in r²SCAN+rVV10 of a halide of Tl or Pb is typically about 10% too narrow.", "With spin–orbit coupling a gap in r²SCAN+rVV10 is usually too narrow, so it needn't be nearer the real one than the gap without."], "values": {"electron_mass_mₑ": 0.64, "electron_masses_by_direction_mₑ": {"along b": 0.3, "at 16° from a": 0.95, "at 16° from the normal to the ab plane": 3.6}, "electron_mass_within_layers_mₑ": 0.49, "electron_density_of_states_mass_mₑ": 0.96, "effective_density_of_conduction_states_at_300_K_per_cm3": 2.4e+19, "conduction_bottom_at": "zone-boundary point k = (1, 0, 0)", "distance_to_the_next_conduction_band_eV": 1.13, "hole_mass_mₑ": 1.2, "hole_masses_by_direction_mₑ": {"at 5° from [10−1]": 0.87, "along b": 1.1, "at 24° from the normal to the ab plane": 3.2}, "hole_mass_within_layers_mₑ": 1.1, "hole_density_of_states_mass_mₑ": 2.4, "effective_density_of_valence_states_at_300_K_per_cm3": 9.2e+19, "valence_top_at": "near k = (0, 0.34, 0)", "distance_to_the_next_valence_band_eV": 0.58}, "structure": {"cell": {"a": 14.62, "b": 4.475, "c": 7.766, "beta": 122.17}, "sites": [["Sr", "2a", 0, 0, 0], ["Pb", "2d", 0, 0.5, 0.5], ["Br", "4i", 0.1307, 0, 0.4646], ["Br", "4i", 0.371, 0, 0.0388]], "relaxed_in": "r²SCAN+rVV10", "starting_structure": "a calculated one from the Alexandria database"}, "ground_state": {"method": "r²SCAN+rVV10", "program": "dft", "energy_above_hull_meV_per_atom": 50, "magnetic_order": "none"}, "run_times": {"this_property": ["r²SCAN+rVV10 single point with band energies, 2 runs (6 atoms, 45 k-points): 6 s (bands at 1 k-point) and 11 s (bands at 80 k-points) on 4 vCPUs (AMD EPYC).", "r²SCAN+rVV10 single point with band energies, 4 runs (6 atoms, 45 k-points): from 7 s (bands at 258 k-points) to 9 s (bands at 320 k-points) on 16 vCPUs (AMD EPYC), summing to 34 s.", "BoltzTraP2, band interpolation and Boltzmann transport (6 atoms, 2 bands, 584 irreducible k-points): 6 s on 4 vCPUs (AMD EPYC).", "Together these used 11 vCPU-minutes."]}}